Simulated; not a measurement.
{"step": "PH3* → PH2* + H*", "face": "RhAl(110)", "about": "Part of a network of reactions for the thermal atomic layer deposition of RhAl on itself. The slab was cut from the crystal at rev-vdW-DF2's lattice (a = 2.990 Å), and is 6.4 Å thick, with its lowest 50% of atoms held and Al and Rh outermost. In rev-vdW-DF2 it had the lowest surface energy of 8 endings of 5 low-index faces that aren't polar, each in its smallest cell, at chemical potentials midway between those of the film's equilibria with its two neighbouring solids. In rev-vdW-DF2's tests of this slab with Cl, CO and an adatom, a finer k-mesh than the energies' moved an energy of adsorption by up to 0.04 eV (2.3%), a wider cell (where the site was the same) by 0.009 eV (0.5%), and more held layers by 0.06 eV (3.7%), where the percentages are of those energies' mean size.", "method": "Plane-wave PAW DFT in our DFT code. rev-vdW-DF2 made the structures and vibrations, from starts that learned potentials proposed, and r²SCAN+rVV10, optB88-vdW and RPBE are single points on those structures. optB88-vdW is close kin to rev-vdW-DF2, so their agreement shows little, and RPBE has no dispersion, so it binds large fragments too weakly. A star marks what is adsorbed. Each fragment is alone in its cell on a clean face, where a film that grows is crowded and rough. Energies are electronic, with no zero-point energy unless they say so. The slab is Al32Rh32, with its lowest 32 atoms held, in a cell of 1.01 nm² by 22.5 Å, with a dipole correction. Its k-mesh is 2×2 shifted for structures and 3×3 for energies, which are extrapolated from a Gaussian smearing of 0.2 eV. Each energy had a search for lower electronic states. rev-vdW-DF2's also tested for a magnet, and the other methods have spin only where it found one. Wavenumbers are with the slab held still, so by the reduced mass the stretch of a bond to one of its atoms is too low, by up to about half where that atom is much the lighter. Reactants and products are each at their lowest found, and apart, from runs that aren't among those timed here. Free molecules and solids were relaxed in rev-vdW-DF2 too, in cells and meshes of their own, and each method has one cutoff for them and the slab. Atoms count as bonded within 1.22 times the sum of their covalent radii plus 0.1 Å, and hollows of different stacking aren't told apart.", "search": "The learned potential PET-MAD began 18 scans and 40 guesses with the bonds half made, and refined the lowest, which it also tried at 24 other places. Another learned potential climbed from 32 copies of the lowest tops. DFT tried 1 of the lowest paths, and a lower one may exist. Moves between sites and conformers are taken to be faster than the step. One calculator jumped between all these structures, which is the likely cause of any warning on its trajectory's energy.", "known_errors": ["Against 15 barriers of small molecules on Ru, Rh, Ir and NiAl, derived from measurements (three are those of functionals that match molecular beams, one of them RPBE), the mean absolute error was 0.41 eV (46% of the mean size) in rev-vdW-DF2, 0.50 (55%) in r²SCAN+rVV10, 0.35 (39%) in optB88-vdW and 0.16 (18%) in RPBE. On average rev-vdW-DF2 put the 7 from the gas 0.56 eV (77%) too low, the 5 splittings on the surface 0.29 eV (31%) too low and the 3 recombinations 0.28 eV (22%) too high. In rev-vdW-DF2, 29 differences between them of over 0.2 eV (0.87 on average) were 58% off, and 86% had the right sign. So rev-vdW-DF2 missed our pass mark (0.2 eV and 25%, with differences under 50% off and 85% right in sign). RPBE met it. Trends between faces are barely tested. No measured case had a halogen, a precursor or a large ligand, or was on Mo or a silicide.", "A random 162 steps were searched again on PET-MAD alone, about three times as hard and from another seed. In rev-vdW-DF2 its top was over 0.1 eV lower (about 14% of a typical barrier) in 24, and that much higher in 11. Only 10 of the lower ones were converged saddles that lead to the products, and those were at most 0.5 eV lower.", "As a test of the program alone, VASP made r²SCAN+rVV10 single points on the same structures for 1099 steps of smaller fragments without spin. Its barriers differed from our DFT code's by a mean 0.004 eV (0.6% of their mean size), and by at most 0.03."], "outcome": "The top is a saddle that was converged on DFT's forces, with a negative curvature along its mode. DFT relaxations from its two sides gave the structures before and after it. Those could stop at 0.05 eV/Å, so either may be a shelf and no true minimum. The saddle's mode hardly changes the reacting P–H distance, so it's mainly another motion, such as a turn, a slide or an approach to the slab.", "top_above_the_reactants_eV": {"rev-vdW-DF2": 0.15, "r²SCAN+rVV10": 0.12, "optB88-vdW": 0.19, "RPBE": 0.22, "range": "0.10 eV, 59% of their mean size (0.07 eV without RPBE)"}, "top_above_the_free_molecule_eV": {"rev-vdW-DF2": -1.44, "r²SCAN+rVV10": -1.7, "optB88-vdW": -1.34, "RPBE": -0.88, "range": "0.82 eV, 61% of their mean size (0.36 eV without RPBE)", "signs": "agree"}, "reaction_energy_eV": {"rev-vdW-DF2": -0.61, "r²SCAN+rVV10": -0.71, "optB88-vdW": -0.49, "RPBE": -0.49, "range": "0.22 eV, 38% of their mean size (0.22 eV without RPBE)", "signs": "agree"}, "rates": {"about": "By transition-state theory, at kT/h over the highest in free energy of the top and the two sides, with no tunnelling, diffusion or count of equivalent paths. Where two fragments meet, a constant is per site, and is to be multiplied by both coverages. The adsorbate's atoms vibrate harmonically on a rigid slab, with imaginary modes and those under 50 cm⁻¹ raised to that, which understates the entropy of what is loosely bound.", "°C": [200, 300, 400], "forward": {"rev-vdW-DF2_zero_point_change_to_the_top_eV": -0.04, "rev-vdW-DF2_prefactor_over_the_top_at_300_°C_per_s": "6.2e+11", "log10_rate_constant_per_s": {"rev-vdW-DF2": [10.6, 10.8, 11.0], "r²SCAN+rVV10": [10.9, 11.1, 11.2], "optB88-vdW": [10.1, 10.4, 10.6], "RPBE": [9.9, 10.2, 10.4], "range": [1.0, 0.9, 0.8], "range_without_RPBE": [0.8, 0.7, 0.6]}}, "backward": {"rev-vdW-DF2_zero_point_change_to_the_top_eV": 0.06, "rev-vdW-DF2_prefactor_over_the_top_at_300_°C_per_s": "7.7e+12", "log10_rate_constant_per_s": {"rev-vdW-DF2": [4.2, 5.7, 6.8], "r²SCAN+rVV10": [3.5, 5.1, 6.3], "optB88-vdW": [5.0, 6.4, 7.3], "RPBE": [4.8, 6.2, 7.2], "range": [1.5, 1.3, 1.0], "range_without_RPBE": [1.5, 1.3, 1.0]}}, "from_the_gas": {"about": "Of an ideal gas that is trapped at every collision, and then either leaves or takes this step, on 15 sites a nm².", "collisions_per_site_and_s_at_10_Pa": [14000.0, 13000.0, 12000.0], "log10_chance_per_collision": {"rev-vdW-DF2": [0.0, 0.0, 0.0], "r²SCAN+rVV10": [0.0, 0.0, 0.0], "optB88-vdW": [0.0, 0.0, 0.0], "RPBE": [0.0, 0.0, 0.0], "range": [0.0, 0.0, 0.0], "range_without_RPBE": [0.0, 0.0, 0.0]}}}, "in_rev-vdW-DF2": {"apart": {"PH3*": "P to 1 Rh", "H*": "H to 1 Al and 2 Rh", "PH2*": "P to 2 Al and 2 Rh"}, "along_the_path": {"before": {"eV_against_the_top_on_the_structures_mesh": -0.19, "parting_P1–H3_Å": 1.42, "bonded": "P to 1 Rh"}, "top": {"eV_against_the_top_on_the_structures_mesh": 0.0, "parting_P1–H3_Å": 1.46, "bonded": "P to 2 Rh"}, "after": {"eV_against_the_top_on_the_structures_mesh": -0.61, "parting_P1–H3_Å": 3.18, "bonded": "P to 2 Al and 2 Rh; H to 2 Rh"}}, "at_the_top": {"bonds_to_the_slab_Å": {"P1–Rh(s)": [2.27, 2.89]}, "own_bonds_Å": {"P1–H2": 1.43, "P1–H3": 1.46, "P1–H4": 1.43}, "bader_charge_e": 0.1, "bader_charges_e": {"P1": 1.39, "H2": -0.44, "H3": -0.41, "H4": -0.44}, "work_function_eV": {"clean": 5.05, "with_it": 4.49}, "d_band_centre_of_the_bonded_atoms_when_clean_eV": -1.61, "largest_move_of_a_slab_atom_Å": 0.16, "wavenumbers_cm-1": "98i 101 247 278 396 514 957 1010 1058 2018 2285 2295", "structure_Å": "P1 0.00 0.00 2.01; H2 0.99 -0.48 2.93; H3 -0.84 -1.19 2.08; H4 -0.78 0.77 2.93; Rh(s) -1.13 -1.59 -0.12; Rh(s) 0.54 0.77 -0.05"}}, "notes": ["No barrier was sought between the gas and its adsorbed state."], "run_times": ["a search for a fragment's poses with the learned potential PET-MAD (68 atoms): 86 s on 16 vCPUs (AMD EPYC).", "a search for a step's saddles with the learned potential PET-MAD (68 atoms): 462 s on 16 vCPUs (AMD EPYC).", "rev-vdW-DF2 search for a saddle and its ends in our DFT code, with the learned potential PET-MAD choosing the steps (68 atoms): 458 s on 16 vCPUs (Intel Xeon).", "rev-vdW-DF2 relaxation of a slab in our DFT code (64 atoms): 21 s on 16 vCPUs (AMD EPYC).", "rev-vdW-DF2 single point on a slab in our DFT code, with a search for lower electronic states, 3 runs (64 to 68 atoms): 12 to 226 s each on 16 vCPUs (AMD EPYC, Intel Xeon).", "r²SCAN+rVV10 single point on a slab in our DFT code, with a search for lower electronic states, 2 runs (64 to 68 atoms): 55 to 85 s each on 16 vCPUs (AMD EPYC).", "optB88-vdW single point on a slab in our DFT code, with a search for lower electronic states, 2 runs (64 to 68 atoms): 19 to 32 s each on 16 vCPUs (AMD EPYC).", "RPBE single point on a slab in our DFT code, with a search for lower electronic states, 2 runs (64 to 68 atoms): 16 to 20 s each on 16 vCPUs (AMD EPYC).", "searches for saddles and their ends with a learned potential, and not DFT (68 atoms): 5 s on one shared H100.", "rev-vdW-DF2 force constants of an adsorbate by finite differences in our DFT code (68 atoms): 226 s on 16 vCPUs (AMD EPYC)."]}